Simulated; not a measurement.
{"formula": "Cs3V4O8(TeO3)2Cl", "space_group": "Pnnm", "property": "magnetic ground state among collinear orders", "method": {"name": "r²SCAN+U (U = 1 eV on V)", "program": "dft", "known_error": "On oxides and halides with a U in our tests, it told rightly whether a magnet has a net moment or is an antiferromagnet in 158 of 184, missed measured ordered moments by 0.3 μB on average, and gave an order to 10 of 11 that really have none. Its competing phases and elements may have used any of our builds. Put on one zero, their energies agreed within 0.13 meV per atom in nine of ten, but about one magnetic run in fifty ended in another state."}, "notes": ["The moments are spins alone, and a site's is that within a sphere whose radius is about 0.4 of its atom's shortest bond.", "A label such as V1 counts that element's sites, in the structure's order.", "The values with spin–orbit coupling rest on a further run, with no atom moved and the spins started along c. All the others leave it out.", "A U can give moments to a compound with one d electron that really has none, as it does the metal SrVO₃, and VO₂, whose ions really pair."], "caution": "Some of these results are doubtful; see the notes after them.", "values": {"magnetic_order": "antiferromagnetic", "kind_of_order_is_decided_in_this_method": true, "net_moment_μB_per_formula_unit": 0.0, "site_moments_μB": {"V1": [0.67, -0.67], "O1": [0.1, -0.1]}, "with_spin_orbit": {"sizes_of_spin_moments_μB": {"V": {"from": 0.0, "to": 0.67}}}, "without_it_on_the_same_k_points": {"sizes_of_spin_moments_μB": {"V": {"from": 0.0, "to": 0.67}}}, "list_of_orders": [{"order": "the ground state's order (spins opposed in all of the V1–V1 pairs at 5.47 Å, none at 6.83 Å, half at 6.98 Å and all at 7.06 Å)", "energy_meV_per_magnetic_atom": -4.1}, {"order": "spins opposed in all of the V1–V1 pairs at 5.47 Å, none at 6.83 Å, half at 6.98 Å and none at 7.06 Å", "energy_meV_per_magnetic_atom": -4.1}, {"order": "spins opposed in all of the V1–V1 pairs at 5.47 Å, all at 6.83 Å, half at 6.98 Å and all at 7.06 Å", "energy_meV_per_magnetic_atom": -4.1}, {"order": "spins opposed in all of the V1–V1 pairs at 5.47 Å, all at 6.83 Å, half at 6.98 Å and none at 7.06 Å", "energy_meV_per_magnetic_atom": -4.0}, {"order": "parallel spins", "energy_meV_per_magnetic_atom": 0}]}, "structure": {"cell": {"a": 6.825, "b": 24.385, "c": 5.47}, "sites": [["Cs", "2a", 0, 0, 0], ["Cs", "4g", 0.1762, 0.2293, 0], ["V", "4g", 0.3506, 0.8615, 0], ["V", "4g", 0.4538, 0.3833, 0], ["Te", "4g", 0.0553, 0.5843, 0], ["Cl", "2d", 0, 0.5, 0.5], ["O", "4g", 0.2818, 0.7985, 0], ["O", "4g", 0.3344, 0.5709, 0], ["O", "4g", 0.5163, 0.3195, 0], ["O", "8h", 0.0628, 0.6348, 0.2567], ["O", "8h", 0.1879, 0.8975, 0.2475]], "relaxed_in": "r²SCAN+U (U = 1 eV on V)", "starting_structure": "a measured one from the Crystallography Open Database"}, "ground_state": {"method": "r²SCAN+U", "program": "dft", "energy_above_hull_meV_per_atom": 0}, "notes_on_the_results": {"notes": ["By their coarse meshes of k-points, the list's energies can be several meV off.", "Spins are opposed in all of the V1–V1 pairs at 5.47 Å and in none at 6.83 Å.", "This is the lowest state found from 12 collinear starts. The list's distances and energies, per magnetic atom, are from rougher runs with fewer k-points, on the structure relaxed from parallel spins. With the full k-points, and relaxed only where that promised a gain, this state lies 4.1 meV per magnetic atom below parallel spins. Relaxing this order promised next to no gain, so its structure is the one to which the parallel start relaxed. The list leaves out further states, from −0.1 up. The atoms that count as magnetic here are half of the V.", "The electrons with a U may settle in several states, and this is the lowest that a search found in this cell."]}}